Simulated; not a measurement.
{"formula": "HfNiSn", "space_group": "F-43m", "property": "relaxed structure and ground state", "method": {"name": "HSEsol", "program": "dft", "in_general": "The crystal is relaxed with density functional theory in a plane-wave PAW code, using HSEsol, a hybrid of PBEsol with a quarter of exact exchange at short range, with spin. DFT starts from a learned potential's guess (PET-MAD or PET-OMat) where that lies near the starting structure, and from the starting structure too where the guess goes far. A few collinear magnetic orders are tried wherever a moment survives, and the relaxation keeps the starting symmetry unless such an order lowers it. All this is at 0 K, for perfectly ordered crystals, without zero-point energy, spin–orbit coupling, a Hubbard U or long-range dispersion forces. Here r²SCAN relaxes each crystal first and searches its magnetic orders. HSEsol then relaxes it again on a coarser k-mesh, and its energy is corrected to the usual mesh by the change that r²SCAN shows between the two. In HSE06, where we tested it, that leaves an error of about 2 meV per atom in an insulator, and up to 20 in a metal. Where both functionals give a crystal no moments and a gap of over 0.15 eV, and r²SCAN shows that the coarser mesh displaces its structure, that is corrected in the same way.", "caveats": ["Elemental Ni's magnetic order and energy are in doubt, since its d orbitals have several states. In our tests in HSE06, a ferromagnet of lower symmetry lay 0.05 eV per atom below the cubic one that was compared.", "HSEsol keeps HSE06's screening length, which HSE06's authors chose partly by its agreement with 13 solids' measured band gaps, and this crystal may have been among them."]}, "notes": ["Elemental Ni's magnetic order and energy are in doubt, since its d orbitals have several states. In our tests in HSE06, a ferromagnet of lower symmetry lay 0.05 eV per atom below the cubic one that was compared."], "values": {"volume_Å3_per_atom": 18.18, "density_g_per_cm3": 10.84, "formation_energy_eV_per_atom": -0.774, "band_gap_eV": 0.49, "least_direct_gap_eV": 1.47, "magnetic_order": "none"}, "structure": {"cell": {"a": 6.02}, "sites": [["Hf", "4a", 0, 0, 0], ["Ni", "4c", 0.25, 0.25, 0.25], ["Sn", "4b", 0.5, 0.5, 0.5]], "relaxed_in": "HSEsol", "starting_structure": "a calculated one from the Materials Project", "before_relaxation": {"space_group": "F-43m", "cell": {"a": 6.069}, "sites": [["Hf", "4a", 0, 0, 0], ["Ni", "4c", 0.25, 0.25, 0.25], ["Sn", "4b", 0.5, 0.5, 0.5]]}}, "notes_on_the_results": {"notes": ["Relaxed HfNiSn: space group F-43m, 3 atoms in the primitive cell, 18.18 Å³ per atom, 10.84 g/cm³", "Neighbours: Hf has 4 Ni at 2.61 Å and 6 Sn at 3.01 Å. Ni has 4 Sn at 2.61 Å and 4 Hf at 2.61 Å. Sn has 4 Ni at 2.61 Å and 6 Hf at 3.01 Å.", "Formation energy: −0.774 eV per atom, from hcp Hf (space group P6_3/mmc), ferromagnetic fcc Ni (space group Fm-3m) and grey Sn (space group Fd-3m).", "Magnetism: no moments. No lower state with moments came from a search in r²SCAN, or from a start with high spins in HSEsol.", "r²SCAN had relaxed the crystal to 18.70 Å³ per atom.", "Band gap (HSEsol): 0.49 eV, indirect, from Γ to X. The least direct gap is 1.47 eV, at X. On this structure r²SCAN's gap is 0.53 eV, and its least direct gap is 1.40 eV."]}, "run_times": {"this_calculation": ["r²SCAN single point, 5 runs (3 atoms): from 4 s (6×6×6 k-mesh, spin-polarised) to 5 s (864 k-points) on 4 vCPUs (AMD EPYC), summing to 21 s.", "r²SCAN relaxation (3 atoms, 7×7×7 k-mesh, 4 steps): 4 s on 4 vCPUs (AMD EPYC).", "HSEsol single point, 3 runs (3 atoms, 5×5×5 k-mesh): from 16 s to 44 s (spin-polarised) on 16 vCPUs, summing to 85 s.", "HSEsol relaxation (3 atoms, 5×5×5 k-mesh, 5 steps): 29 s on 16 vCPUs (AMD EPYC).", "r²SCAN single point with band energies, 2 runs (3 atoms, 432 k-points): 3 s (bands at 6 k-points) and 5 s (bands at 83 k-points) on 4 vCPUs (AMD EPYC).", "HSEsol single point with band energies (3 atoms, 7×7×7 k-mesh, bands at 2 k-points): 28 s on 16 vCPUs (Intel Xeon).", "Together these used 40 vCPU-minutes."]}}